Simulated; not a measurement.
{"formula": "La2O2Se", "space_group": "P-3m1", "property": "point defect", "of": {"defect": "Mg on La's site"}, "method": {"name": "r²SCAN supercell at one k-point, searched from several starting structures in PBEsol, corrected for its size, and set against HSE06's band edges", "program": "VASP 6.6.1, with our DFT code for the band edges and the permittivity, and pydefect 0.10.1 for the correction", "known_error": "Twenty-four acceptors' levels were 0.26 eV from measured ones on average, and mostly too deep, and localised holes were up to 0.8 eV too deep; formation energies were 0.5 eV off for Schottky and Frenkel pairs, nearly all in halides, and a like calculation of neutral oxygen vacancies was 0.8 eV off."}, "notes": ["Charges from +1 to −1 were calculated, in a supercell of 50 atoms whose images lie 10.1 Å apart. There, at one mean-value k-point, away from Γ, VASP relaxed nine defect structures with PBEsol, and then, with r²SCAN, the best at each charge that the defect held. A relaxation stops, often at its first step in the second functional, once it is predicted to gain under 4 meV more in the first or 8 meV in the second, and that gain is counted. One that runs out of steps may have up to 50 meV left. The size correction (after Kumagai and Oba) uses a static permittivity of 15.7 to 16.2 by axis.", "The remaining notes are on the crystal's structure and ground state.", "The gap in r²SCAN is typically 20 to 30% too narrow, by our tests."], "caution": "Some of these results are doubtful; see the notes after them.", "values": {"host_band_gap_eV": 3.38, "stable_charges": [0, -1], "further_charges_may_be_stable": true, "transition_levels": [{"charges": "0/-1", "above_valence_band_eV": 0.56, "below_conduction_band_eV": 2.82}], "formation_energy_with_fermi_level_at_valence_band_top_eV": {"0": 2.74, "-1": 3.3}, "formation_energy_with_fermi_level_in_mid_gap_eV": 1.61, "growth_for_these_energies": {"favours_the_defect": "most", "chemical_potentials_from_elements_at_0_K_eV": {"Mg": -2.89, "La": -5.21}, "in_equilibrium_with": ["solid MgO from the Materials Project", "solid La₄O₄Se₃ from the Materials Project"]}, "unpaired_electrons": {"0": 1, "-1": 0}, "capture_of_a_carrier": {"charge_before": 0, "captures": "electron", "zero_phonon_line_eV": 2.82, "relaxation_energy_eV": 0.45, "mean_phonon_energy_meV": 30, "huang_rhys_factor": 15.3, "classical_barrier_to_nonradiative_capture_eV": 3.09, "emission_peak_if_radiative_eV": 2.37, "emission_width_at_300_K_eV": 0.38}}, "structure": {"cell": {"a": 4.093, "c": 7.172}, "sites": [["La", "2d", "1/3", "2/3", 0.2885], ["O", "2d", "1/3", "2/3", 0.6236], ["Se", "1a", 0, 0, 0]], "relaxed_in": "r²SCAN", "starting_structure": "a measured one from the Crystallography Open Database"}, "ground_state": {"method": "r²SCAN", "program": "our DFT code", "energy_above_hull_meV_per_atom": 0, "magnetic_order": "none"}, "notes_on_the_results": {"notes": ["Aligned by the mean electrostatic potential, HSE06's valence-band top lies 0.31 eV below r²SCAN's, and its conduction-band bottom 0.30 eV above r²SCAN's, whose gap is 2.77 eV with the supercell's settings. Unless it is said below, a deep level stays put while those edges move, so its depth changes by that edge's shift.", "At the level (0/−1) the hole is localised on a pair of Se that were 4.06 Å apart, though it is at the point of spreading. Its energy is taken from the orbital that it empties, in the distorted cell with that orbital filled, since r²SCAN would spread it out, and moves with the valence-band top from r²SCAN to HSE06. It isn't known whether the defect can turn positive, since no starting structure put a second hole into the first one's distortion.", "At a charge of −1, it has 4 O at 2.06 to 2.23 Å, where La had 4 O at 2.40 to 2.45 Å and 3 Se at 3.14 Å (of which 3 Se are now 3.46 Å away), and lies 0.4 Å off the site. At a charge of 0 the defect has the localised hole. It is shared by two Se, which close from 4.06 to 3.83 Å and hold 36% and 31% of its orbital.", "At a charge of 0 the defect can capture an electron from the conduction-band bottom, which frees 2.82 eV. The atoms then move, by 2.7 amu^½ Å in mass-weighted distance, and give 0.45 eV to phonons, so the emission peaks at 2.37 eV. Of that relaxation, 0.21 eV is the correction for the cell's size, mostly for the ions' polarisation beyond it. The motion and its forces are only those within the cell. By the forces that set off that motion, the phonons' mean energy is 30 meV, and so the Huang–Rhys factor is 15. That makes the band 0.27 eV wide at half its height in the cold, and 0.38 eV at 300 K. The two states' parabolas cross 3.1 eV up, which is the classical barrier to capture without light. Any error in HSE06's gap passes into these energies. Stiff modes rule the phonons' mean energy, so the Huang–Rhys factor is a lower bound. In our tests in GaN, this method's emission peaks were 0.15 to 0.9 eV too low.", "Much of the conduction-band bottom lies on La, whose 4f levels r²SCAN misplaces, so the defect's levels are less sure than usual. Not every starting structure settled in the search for a distortion that traps a hole at a charge of −1, so a lower state at a charge of 0 may have been missed.", "These further numbers aren't settled. A state at a charge of +1 isn't counted, since this method can't put a further, loosely held hole on the same footing as the trapped first one. If it is counted, then by r²SCAN's own states, at +1, 0 and −1, without the trapped one, (+1/−1) lies 0.13 eV above the valence-band top. A carrier in a wide orbital is counted from its band edge there, and moves with it from r²SCAN to HSE06. The energy of so spread a hole depends on the cell. At its one k-point, the perfect crystal's highest filled level lies 0.18 eV below the valence-band top.", "O₂ is taken as no richer than at 1000 K and 1 bar, and all else is at 0 K. With the Fermi level less than 0.08 eV below the conduction-band bottom its energy is below zero, so it would form until it had pushed the Fermi level back.", "Only the nearest neighbours are listed, so longer bonds may be left out. HSE06 often makes so wide a gap too narrow, by a few tenths of an eV or, in the widest, by over 2 eV, so levels may lie further from one edge or both than is given, and one just inside the true gap may be missed. The edges' error also passes into the formation energies of charged states, and of those with a shallow or localised carrier."]}, "run_times": {"this_property": ["Our DFT code, r²SCAN single point (5 atoms, 144 k-points): 4 s on 4 vCPUs (Intel Xeon 6975P-C).", "Our DFT code, HSE06 single point (5 atoms, 144 k-points): 18 s on 16 vCPUs (AMD EPYC).", "Our DFT code, r²SCAN single point with band energies (5 atoms, 196 k-points, bands at 4 k-points): 6 s on 4 vCPUs (Intel Xeon Platinum 8375C).", "Our DFT code, r²SCAN DFPT Γ-point phonons, permittivity and Born charges with their ground state (5 atoms, 196 k-points, further k-points of its own for the field's response): 12 s on 16 vCPUs (AMD EPYC).", "pydefect, finite-size charge corrections, 18 runs: 2 to 4 s each on 4 vCPUs, summing to 43 s.", "Its runs, timed or not, include those on the perfect crystal, and any on an element, but not those behind its hull of competing phases."]}}